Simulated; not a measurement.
{"formula": "Rb2Ce2Fe4O9", "space_group": "Cmmm", "property": "a calculation that gave no result", "of": {"calculation": "an absorption spectrum", "settings": {"gap": "HSE06", "wavelength": 589, "thickness": 500}}, "method": {"name": "an absorption spectrum, for the crystal as relaxed in r²SCAN+U (U = 1 eV on Ce and 2.5 eV on Fe)", "program": "dft"}, "notes": ["The remaining notes are on the crystal's structure and ground state.", "In our tests on oxides, the gap in r²SCAN with a U missed measured ones by 0.5 eV on average, and was about as often too wide as too narrow.", "r²SCAN+U can choose the wrong magnetic order, or give one to a crystal that really has none."], "caution": "The crystal's structure or ground state is in some doubt; see the notes after the results.", "structure": {"cell": {"a": 7.895, "b": 15.548, "c": 3.955}, "sites": [["Rb", "4g", 0.2442, 0, 0], ["Ce", "4e", 0.25, 0.25, 0], ["Fe", "4j", 0, 0.1405, 0.5], ["Fe", "4j", 0, 0.3793, 0.5], ["O", "2c", 0.5, 0, 0.5], ["O", "4i", 0, 0.1523, 0], ["O", "4i", 0, 0.346, 0], ["O", "8q", 0.2524, 0.1536, 0.5]], "relaxed_in": "r²SCAN+U (U = 1 eV on Ce and 2.5 eV on Fe)", "starting_structure": "a calculated one from the Alexandria database"}, "ground_state": {"method": "r²SCAN+U", "program": "dft", "energy_above_hull_meV_per_atom": 58, "magnetic_order": "antiferromagnetic"}, "notes_on_the_results": {"notes": ["It stopped with an error.", "The remaining notes are on the crystal's structure and ground state.", "One structure of this formula that might lie lower, Rb₂Ce₂Fe₄O₉ (from the Materials Project, a second form in space group Cmmm, with 17 atoms in its primitive cell), went uncalculated, so the energy above the hull may be too low.", "The lowest calculated mixture of competing phases rests on the fitted energy of Fe, with which that metal's compounds are usually off by 0.1 eV for each of its atoms, and seldom by over 0.3. Alloys and other metal-rich compounds of Fe are left out in r²SCAN+U, and one of them might lower the mixture.", "An order of the f orbitals shifts atoms by up to 0.02 Å, which is averaged out in the structure that is given."]}, "run_times": {"this_calculation": ["HSE06 single point with band energies (34 atoms, 18 k-points, bands at 5 k-points, spin-polarised): 25 min on 32 vCPUs (AMD EPYC).", "The DFT code, check of an input that wasn't run, unfinished: 1 s on 16 vCPUs (AMD EPYC).", "Together these used 14 vCPU-hours."]}}